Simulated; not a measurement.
{"formula": "Sr2TmReO6", "space_group": "Fm-3m", "property": "magnetic ground state among collinear orders", "method": {"name": "r²SCAN", "program": "our DFT code", "known_error": "On oxides and halides that come out as metals without a U in our tests, it told rightly whether a magnet has a net moment or is an antiferromagnet in 25 of 44, and gave moments to 32 of 38 that have no magnetic order. Its competing phases and elements may have used one too. Put on one zero, their energies agreed within 0.13 meV per atom in nine of ten, but about one magnetic run in fifty ended in another state."}, "notes": ["The moments are spins alone, and a site's is that within a sphere whose radius is about 0.4 of its atom's shortest bond. That holds only a third to three quarters of a 4d or 5d ion's spin.", "The polarisation is averaged over about 0.1 eV.", "Tm is calculated as trivalent, with its 4f electrons held in the core, so their moment and levels are left out. Its PAW file is pslibrary's, regenerated with an added f projector that was set by agreement with VASP.", "Without a U, r²SCAN can turn an insulating oxide or halide with moments into a metal.", "r²SCAN can give a metal moments that are too large, or that the real one lacks, and can choose the wrong order."], "caution": "Some of these results are doubtful; see the notes after them.", "values": {"magnetic_order_without_4f_moments": "ferromagnetic", "kind_of_order_is_decided_in_this_method": false, "net_moment_without_4f_moments_μB_per_formula_unit": 2.0, "magnetisation_without_4f_moments_T": 0.17, "site_moments_without_4f_moments_μB": {"Re": 0.92, "O": 0.03}, "spin_polarisation_at_fermi_level_percent_without_4f_moments": 100, "whole_band_gap_of_the_insulating_spin_eV": 3.15, "list_of_orders": [{"order": "parallel spins", "energy_meV_per_magnetic_atom": 0}, {"order": "spins opposed in 1/4 of the Re–Re pairs at 5.80 Å", "energy_meV_per_magnetic_atom": 3.5}, {"order": "spins opposed in half of the Re–Re pairs at 5.80 Å", "energy_meV_per_magnetic_atom": 13.3}, {"order": "spins opposed in 2/3 of the Re–Re pairs at 5.80 Å", "energy_meV_per_magnetic_atom": 57}]}, "structure": {"cell": {"a": 8.2}, "sites": [["Sr", "8c", 0.25, 0.25, 0.25], ["Tm", "4a", 0, 0, 0], ["Re", "4b", 0.5, 0.5, 0.5], ["O", "24e", 0.2624, 0, 0]], "relaxed_in": "r²SCAN", "starting_structure": "a calculated one from the Materials Project"}, "ground_state": {"method": "r²SCAN", "program": "our DFT code", "energy_above_hull_meV_per_atom": 35}, "notes_on_the_results": {"notes": ["By their coarse meshes of k-points, the list's energies can be several meV off.", "The magnetic order is undecided, since the lowest states are too close to rank with confidence. The values are for one of them.", "This is the lowest state found from nine collinear starts. The list's distances and energies, per Re, are from rougher runs with fewer k-points, on the structure relaxed from parallel spins. The best other state turns over less often than the simplest orders do, as with two layers up and two down. Against parallel spins, one of the simplest lies at +35 meV per Re with the full k-points, and any that had only a rougher run may lie lower. The list leaves out the state without moments, which lies at +333.", "The Re ions lie on a symmetry axis and, by a rough count from the net moment, may have their d level partly filled. Uniform strains that split it led to no clearly lower state, but no run started from a Jahn–Teller distortion that alternates from ion to ion. So r²SCAN could have missed a gap that needs such a distortion, or an order of the orbitals or charges.", "It is a half-metal, with its gap in the minority spin.", "A further run with spin–orbit coupling gave no result, since in it the electrons did not reach self-consistency.", "The ground state leaves out spin–orbit coupling, which is strong on Re, and can change or remove the moments, and with them the order and any gap."]}}